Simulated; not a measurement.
{"series": "AlN with 4 Mg on cation sites and 4 Ti on cation sites, in a cell of 48 formula units, as a film", "what_changes": "the strain", "about": "These values are gathered from the members' own records, and the series may have further members that aren't given here. A pair of members is compared in the methods that have both. The methods disagree on it if two put it in opposite orders, each by more than any stated margin, and it's otherwise too close to tell if one is within that margin. Signs are counted likewise. A percentage is null where the mean size is within the margin. Agreement between methods doesn't show that they're right.", "quantities": [{"quantity": "the wurtzite phase's gap, in eV", "methods_and_checks": ["DFT, from structures that the learned potential PET-MAD proposed. Each semilocal functional has its own relaxations, and any other method is a single point on those of r²SCAN+rVV10. A film is a bulk cell, strained from its own composition's stress-free wurtzite phase. The gap counts a defect's level. The nearest checks against measurements follow. The HSE06 gap, against AlScN, AlBN, AlYN and ZnMgO films: 12% off on 13 values (mark 10%); the changes are 39% off; 7 of 8 go the right way. This missed our marks."], "members": [{"member": "-3%", "r²SCAN+rVV10": 2.32, "r²SCAN": 2.32, "PBEsol": 2.0, "LDA": 1.99, "HSE06": 3.24}, {"member": "-2%", "r²SCAN+rVV10": 2.35, "r²SCAN": 2.35, "PBEsol": 2.05, "LDA": 2.04, "HSE06": 3.28}, {"member": "-1%", "r²SCAN+rVV10": 2.33, "r²SCAN": 2.33, "PBEsol": 2.03, "LDA": 2.02, "HSE06": 3.25}, {"member": "0%", "r²SCAN+rVV10": 2.28, "r²SCAN": 2.28, "PBEsol": 1.98, "LDA": 1.97, "HSE06": 3.21}, {"member": "1%", "r²SCAN+rVV10": 2.22, "r²SCAN": 2.22, "PBEsol": 1.92, "LDA": 1.91, "HSE06": 3.15}, {"member": "2%", "r²SCAN+rVV10": 2.16, "r²SCAN": 2.16, "PBEsol": 1.86, "LDA": 1.85, "HSE06": 3.09}, {"member": "3%", "r²SCAN+rVV10": 2.09, "r²SCAN": 2.1, "PBEsol": 1.8, "LDA": 1.77, "HSE06": 3.03}], "agreement": {"margin": 0.03, "all methods": {"on_each_member's_sign": {"agree": 7, "disagree": 0}, "on_each_pair's_order": {"agree": 17, "disagree": 0, "too_close_to_tell": 4}}, "r²SCAN against r²SCAN+rVV10": {"on_each_member's_sign": {"agree": 7, "disagree": 0}, "on_each_pair's_order": {"agree": 18, "disagree": 0, "too_close_to_tell": 3}, "mean_difference": 0.00143, "mean_absolute_difference_as_percent_of_the_mean_size": 0.1, "mean_absolute_difference_in_changes_between_members_as_percent_of_their_mean_size": 2.5}, "PBEsol against r²SCAN+rVV10": {"on_each_member's_sign": {"agree": 7, "disagree": 0}, "on_each_pair's_order": {"agree": 17, "disagree": 0, "too_close_to_tell": 4}, "mean_difference": -0.301, "mean_absolute_difference_as_percent_of_the_mean_size": 13.4, "mean_absolute_difference_in_changes_between_members_as_percent_of_their_mean_size": 7.4}, "LDA against r²SCAN+rVV10": {"on_each_member's_sign": {"agree": 7, "disagree": 0}, "on_each_pair's_order": {"agree": 17, "disagree": 0, "too_close_to_tell": 4}, "mean_difference": -0.314, "mean_absolute_difference_as_percent_of_the_mean_size": 14.0, "mean_absolute_difference_in_changes_between_members_as_percent_of_their_mean_size": 6.6}, "HSE06 against r²SCAN+rVV10": {"on_each_member's_sign": {"agree": 7, "disagree": 0}, "on_each_pair's_order": {"agree": 17, "disagree": 0, "too_close_to_tell": 4}, "mean_difference": 0.929, "mean_absolute_difference_as_percent_of_the_mean_size": 41.3, "mean_absolute_difference_in_changes_between_members_as_percent_of_their_mean_size": 6.6}}}, {"quantity": "the barrier to uniform reversal by the layered hexagonal structure, in meV per formula unit", "methods_and_checks": ["DFT, from structures that the learned potential PET-MAD proposed. Each semilocal functional has its own relaxations, and any other method is a single point on those of r²SCAN+rVV10. A film is a bulk cell, strained from its own composition's stress-free wurtzite phase. A barrier is its top over the starting state, so it leaves out the larger climb from any lower structure on the way. Barriers have no measured values. The nearest checks against measurements follow, for r²SCAN+rVV10. The steepest slope of a uniform reversal's energy against its polarisation, in stress-free cells, against alloy films' coercive fields: 4.0 times as large on 9 values (mark 50%). This missed our marks. In clamped AlScN it's 6 times. Films switch by nuclei and moving walls. That slope's relative changes, against those of coercive fields: the changes are 39% off; 12 of 14 go the right way. This met our marks."], "members": [{"member": "-3%", "r²SCAN+rVV10": 567.2, "r²SCAN": 568.4, "PBEsol": 526.4, "LDA": 538.6, "HSE06": 560.5}, {"member": "-2%", "r²SCAN+rVV10": 477.8, "r²SCAN": 481.3, "PBEsol": 438.1, "LDA": 446.1, "HSE06": 472.5}, {"member": "-1%", "r²SCAN+rVV10": 395.1, "r²SCAN": 400.5, "PBEsol": 357.2, "LDA": 361.5, "HSE06": 391.3}, {"member": "0%", "r²SCAN+rVV10": 318.9, "r²SCAN": 325.7, "PBEsol": 283.1, "LDA": 284.1, "HSE06": 316.3}, {"member": "1%", "r²SCAN+rVV10": 248.3, "r²SCAN": 256.2, "PBEsol": 215.1, "LDA": 213.2, "HSE06": 246.8}, {"member": "2%", "r²SCAN+rVV10": 182.8, "r²SCAN": 191.5, "PBEsol": 152.5, "LDA": 148.1, "HSE06": 182.3}, {"member": "3%", "r²SCAN+rVV10": 121.9, "r²SCAN": 131.1, "PBEsol": 94.9, "LDA": 88.4, "HSE06": 122.3}], "agreement": {"margin": 2.0, "all methods": {"on_each_member's_sign": {"agree": 7, "disagree": 0}, "on_each_pair's_order": {"agree": 21, "disagree": 0}}, "r²SCAN against r²SCAN+rVV10": {"on_each_member's_sign": {"agree": 7, "disagree": 0}, "on_each_pair's_order": {"agree": 21, "disagree": 0}, "mean_difference": 6.1, "mean_absolute_difference_as_percent_of_the_mean_size": 1.8, "mean_absolute_difference_in_changes_between_members_as_percent_of_their_mean_size": 1.8}, "PBEsol against r²SCAN+rVV10": {"on_each_member's_sign": {"agree": 7, "disagree": 0}, "on_each_pair's_order": {"agree": 21, "disagree": 0}, "mean_difference": -35.0, "mean_absolute_difference_as_percent_of_the_mean_size": 10.6, "mean_absolute_difference_in_changes_between_members_as_percent_of_their_mean_size": 3.1}, "LDA against r²SCAN+rVV10": {"on_each_member's_sign": {"agree": 7, "disagree": 0}, "on_each_pair's_order": {"agree": 21, "disagree": 0}, "mean_difference": -33.1, "mean_absolute_difference_as_percent_of_the_mean_size": 10.0, "mean_absolute_difference_in_changes_between_members_as_percent_of_their_mean_size": 1.3}, "HSE06 against r²SCAN+rVV10": {"on_each_member's_sign": {"agree": 7, "disagree": 0}, "on_each_pair's_order": {"agree": 21, "disagree": 0}, "mean_difference": -2.86, "mean_absolute_difference_as_percent_of_the_mean_size": 0.9, "mean_absolute_difference_in_changes_between_members_as_percent_of_their_mean_size": 1.6}}}, {"quantity": "the barrier on the lowest free path found, in meV per formula unit", "methods_and_checks": ["DFT, from structures that the learned potential PET-MAD proposed. Each semilocal functional has its own relaxations, and any other method is a single point on those of r²SCAN+rVV10. A film is a bulk cell, strained from its own composition's stress-free wurtzite phase. A barrier is its top over the starting state, so it leaves out the larger climb from any lower structure on the way. On a free path the rows of atoms needn't reverse in step, so its barrier depends on the cell's size. The main method is r²SCAN+rVV10. The other methods have only the saddle that is highest in the main one. Barriers have no measured values. The nearest checks against measurements follow, for r²SCAN+rVV10. The steepest slope of a uniform reversal's energy against its polarisation, in stress-free cells, against alloy films' coercive fields: 4.0 times as large on 9 values (mark 50%). This missed our marks. In clamped AlScN it's 6 times. Films switch by nuclei and moving walls. That slope's relative changes, against those of coercive fields: the changes are 39% off; 12 of 14 go the right way. This met our marks."], "members": [{"member": "-3%", "r²SCAN+rVV10": 90.8, "r²SCAN": 86.1, "PBEsol": 89.2, "LDA": 93.3, "HSE06": 86.4}, {"member": "-2%", "r²SCAN+rVV10": 88.0, "r²SCAN": 83.8, "PBEsol": 86.3, "LDA": 90.1, "HSE06": 84.0}, {"member": "-1%", "r²SCAN+rVV10": 83.5, "r²SCAN": 79.9, "PBEsol": 81.2, "LDA": 84.5, "HSE06": 79.9}, {"member": "0%", "r²SCAN+rVV10": 79.9, "r²SCAN": 76.4, "PBEsol": 77.2, "LDA": 80.4, "HSE06": 76.2}, {"member": "1%", "r²SCAN+rVV10": 76.5, "r²SCAN": 73.5, "PBEsol": 73.6, "LDA": 76.3, "HSE06": 73.5}, {"member": "2%", "r²SCAN+rVV10": 71.9, "r²SCAN": 69.5, "PBEsol": 68.7, "LDA": 71.0, "HSE06": 69.4}, {"member": "3%", "r²SCAN+rVV10": 66.7, "r²SCAN": 64.9, "PBEsol": 63.0, "LDA": 64.7, "HSE06": 64.7}], "agreement": {"margin": 2.0, "all methods": {"on_each_member's_sign": {"agree": 7, "disagree": 0}, "on_each_pair's_order": {"agree": 21, "disagree": 0}}, "r²SCAN against r²SCAN+rVV10": {"on_each_member's_sign": {"agree": 7, "disagree": 0}, "on_each_pair's_order": {"agree": 21, "disagree": 0}, "mean_difference": -3.31, "mean_absolute_difference_as_percent_of_the_mean_size": 4.2, "mean_absolute_difference_in_changes_between_members_as_percent_of_their_mean_size": 11.6}, "PBEsol against r²SCAN+rVV10": {"on_each_member's_sign": {"agree": 7, "disagree": 0}, "on_each_pair's_order": {"agree": 21, "disagree": 0}, "mean_difference": -2.59, "mean_absolute_difference_as_percent_of_the_mean_size": 3.2, "mean_absolute_difference_in_changes_between_members_as_percent_of_their_mean_size": 8.9}, "LDA against r²SCAN+rVV10": {"on_each_member's_sign": {"agree": 7, "disagree": 0}, "on_each_pair's_order": {"agree": 21, "disagree": 0}, "mean_difference": 0.429, "mean_absolute_difference_as_percent_of_the_mean_size": 1.7, "mean_absolute_difference_in_changes_between_members_as_percent_of_their_mean_size": 18.6}, "HSE06 against r²SCAN+rVV10": {"on_each_member's_sign": {"agree": 7, "disagree": 0}, "on_each_pair's_order": {"agree": 21, "disagree": 0}, "mean_difference": -3.31, "mean_absolute_difference_as_percent_of_the_mean_size": 4.2, "mean_absolute_difference_in_changes_between_members_as_percent_of_their_mean_size": 9.8}}}, {"quantity": "the polarisation that reverses by the layered hexagonal structure, in μC/cm²", "methods_and_checks": ["DFT, from structures that the learned potential PET-MAD proposed. Each semilocal functional has its own relaxations, and any other method is a single point on those of r²SCAN+rVV10. A film is a bulk cell, strained from its own composition's stress-free wurtzite phase. The nearest checks against measurements follow, for r²SCAN+rVV10. The polarisation, against the remanent one of AlScN, AlBN, AlYN, AlGdN, GaScN and ZnMgO films: 7% off on 15 values (mark 10%); the changes are 37% off; 6 of 6 go the right way. This met our marks."], "members": [{"member": "-3%", "r²SCAN+rVV10": 144.6, "r²SCAN": 144.2, "PBEsol": 143.9, "LDA": 146.3}, {"member": "-2%", "r²SCAN+rVV10": 139.4, "r²SCAN": 139.1, "PBEsol": 138.5, "LDA": 140.7}, {"member": "-1%", "r²SCAN+rVV10": 134.2, "r²SCAN": 134.0, "PBEsol": 133.1, "LDA": 135.2}, {"member": "0%", "r²SCAN+rVV10": 129.0, "r²SCAN": 128.9, "PBEsol": 127.7, "LDA": 129.6}, {"member": "1%", "r²SCAN+rVV10": 123.8, "r²SCAN": 123.8, "PBEsol": 122.3, "LDA": 123.9}, {"member": "2%", "r²SCAN+rVV10": 118.4, "r²SCAN": 118.7, "PBEsol": 116.5, "LDA": 117.8}, {"member": "3%", "r²SCAN+rVV10": 112.7, "r²SCAN": 113.2, "PBEsol": 110.3, "LDA": 111.2}], "agreement": {"margin": 0.3, "all methods": {"on_each_member's_sign": {"agree": 7, "disagree": 0}, "on_each_pair's_order": {"agree": 21, "disagree": 0}}, "r²SCAN against r²SCAN+rVV10": {"on_each_member's_sign": {"agree": 7, "disagree": 0}, "on_each_pair's_order": {"agree": 21, "disagree": 0}, "mean_difference": -0.0286, "mean_absolute_difference_as_percent_of_the_mean_size": 0.2, "mean_absolute_difference_in_changes_between_members_as_percent_of_their_mean_size": 2.8}, "PBEsol against r²SCAN+rVV10": {"on_each_member's_sign": {"agree": 7, "disagree": 0}, "on_each_pair's_order": {"agree": 21, "disagree": 0}, "mean_difference": -1.4, "mean_absolute_difference_as_percent_of_the_mean_size": 1.1, "mean_absolute_difference_in_changes_between_members_as_percent_of_their_mean_size": 5.1}, "LDA against r²SCAN+rVV10": {"on_each_member's_sign": {"agree": 7, "disagree": 0}, "on_each_pair's_order": {"agree": 21, "disagree": 0}, "mean_difference": 0.371, "mean_absolute_difference_as_percent_of_the_mean_size": 0.8, "mean_absolute_difference_in_changes_between_members_as_percent_of_their_mean_size": 9.7}}}]}